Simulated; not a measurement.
{"formula": "Co2FeAl", "space_group": "Fm-3m", "property": "dilute substitutional solute", "of": {"solute": "Ag"}, "method": {"name": "r²SCAN supercell, relaxed in a fixed cell and corrected for its strain", "program": "dft", "known_error": "In pure non-magnetic metals, plain r²SCAN missed 22 measured heats of solution by 0.13 eV on average and up to 0.5, 32 changes of volume by 0.6 Å³ and up to 3.8, with transition metals' the worst, and 18 bindings with a vacancy by 0.07 eV and up to 0.2, and all three heats at saturation were 0.3 to 0.7 eV too high; no compound was checked; no magnet was checked in this functional."}, "notes": ["One atom of Ag took the place of one of Co or Al or Fe in a ferromagnetic supercell of 64 atoms that repeats every 9.8 Å, and the atoms were relaxed in the fixed cell. Each of three unlike sites was calculated.", "No site between the atoms was calculated. Each relaxation kept its starting symmetry, so a lower form with less would have been missed. Zero-point motion and the entropy of vibrations are left out.", "The remaining notes are on the crystal's structure and ground state.", "r²SCAN can give a metal moments that are too large, or that the real one lacks, and can choose the wrong order."], "values": {"replaces": "Co", "heat_of_solution_from_its_element_eV": 1.02, "chemical_potential_of_the_replaced_atom_for_that_heat_from_its_element_eV": -0.45, "heat_of_solution_at_saturation_eV": 1.02, "change_of_volume_Å3_per_solute_atom": 10.8}, "structure": {"cell": {"a": 5.659}, "sites": [["Co", "8c", 0.25, 0.25, 0.25], ["Fe", "4a", 0, 0, 0], ["Al", "4b", 0.5, 0.5, 0.5]], "relaxed_in": "r²SCAN", "starting_structure": "a calculated one from the Materials Project"}, "ground_state": {"method": "r²SCAN", "program": "dft", "energy_above_hull_meV_per_atom": 0, "magnetic_order": "ferromagnetic"}, "notes_on_the_results": {"notes": ["Its heat of solution on Co is 1.02 eV, counted from fcc Ag (space group Fm-3m). That is for the growth of the host that favours the solute most, with a chemical potential, counted from the element at 0 K, of −0.45 eV for Co, in equilibrium with solid CoAl from the Materials Project and solid Fe₃Al from our own calculations. It would be 2.12 eV on Al and 2.14 eV on Fe, in the growth that favours each. So those differences aren't site preferences. In a growth in which the host is poorest in Co, the Ag prefers the site of Co to that of Fe by 1.57 eV. In a growth in which the host is poorest in Al, the Ag prefers the site of Co to that of Al by 0.64 eV. In a growth in which the host is poorest in Fe, the Ag prefers the site of Co to that of Fe by 0.67 eV. None of the compounds of Ag that were calculated would form first in that growth, so the heat at saturation is the same. The higher that is, the less dissolves.", "Relaxing moves the nearest atoms: 4 Fe by 0.12 Å outwards on average; 4 Al by 0.09 Å outwards on average; 6 Co by 0.01 Å inwards on average. By the cell's stress and the host's bulk modulus, each atom of Ag would swell the crystal by 10.8 Å³, or 95% of a mean atom's volume. For the fixed cell's strain, 0.07 eV has been taken off its energy there. For so large a misfit, larger cells changed the heats by up to 0.2 eV in our tests. The Ag has next to no moment. It changes the crystal's net moment by +1.68 μB."]}, "run_times": {"this_property": ["Choice of a supercell: 3 s on 16 vCPUs (Intel Xeon).", "r²SCAN single point, 3 runs (4 atoms, 3,456 k-points, spin-polarised): 8 to 10 s each on 4 vCPUs, summing to 27 s.", "r²SCAN single point, 9 runs (64 atoms, spin-polarised): from 28 s (3×3×3 k-mesh) to 2.8 min (6×6×6 k-mesh) on 16 vCPUs (AMD EPYC), summing to 9.7 min.", "r²SCAN relaxation in a fixed cell, 6 runs (64 atoms, 3×3×3 k-mesh, spin-polarised): from 33 s (4 steps) to 71 s (5 steps) on 16 vCPUs (AMD EPYC), summing to 4.7 min.", "Together these used 3.9 vCPU-hours.", "Its runs, timed or not, include those on the perfect crystal, but not any shared ones behind its elements' energies and its competing phases."]}}